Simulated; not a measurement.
{"formula": "Ba6Ga3O", "space_group": "P2_1", "property": "orbital make-up of the electronic states", "method": {"name": "r²SCAN, with Löwdin's projections of the states", "program": "our DFT code", "known_error": "In our tests on 61 crystals, our DFT code and VASP agreed within 0.05 eV on a centre and 1 point on a share nine times in ten, but another choice of orbitals often changes a share by 10 to 60% of itself, and typically moves a centre by 0.1 eV, or by 0.3 for an early metal's d and 0.7 for a metal's p."}, "notes": ["Our DFT code projects the states on free atoms' orbitals, made orthogonal by Löwdin's method, and our own script averages over energy, so counts and shares are approximate.", "A shell's centre is the mean energy of the middle 80% of its filled states, over all its element's atoms, and its marks are the means around their 10% and 90% points. Its count includes its share of the bonds, so a formally empty shell has one too.", "What a shell has below the lowest energy that is counted, as in the 2s bands of N, O and F, is left out, so its count can be short.", "Energies are from the Fermi level, and states are counted down to −12 eV, or −17 for Ba 5p and Ga 4s. A shell may have gaps between its marks, so its centre is a mean and needn't be a level. Weight in a distant band can pull a mark far out, and the centre too.", "Densities of states are of both spins, and are converged to about 5%, except beside narrow peaks and in dips. Those at the Fermi level are averaged over about 0.1 eV, so beside a steep edge they take in its tail.", "The rest of the states lies in shells that aren't named, such as most elements' outer s, or in no orbital, as between the atoms. Most metals' empty p shells aren't projected on, so their neighbours' counts and shares take in part of that weight.", "The empty d shell of Ba is projected on for the shares, and not for the counts.", "The d shell of Ba is wide enough to take in part of the neighbours' states, so its weight at the Fermi level can be too high.", "These states are calculated without spin–orbit coupling, which would split Ba 5p.", "The remaining notes are on the crystal's structure and ground state.", "r²SCAN can give a metal moments that are too large, or that the real one lacks, and can choose the wrong order."], "values": {"filled_shells": {"Ba 5p": {"electrons_per_atom": 5.9, "centre_eV": -14.23, "lower_mark_eV": -14.7, "upper_mark_eV": -13.7}, "Ga 4s": {"electrons_per_atom": 1.6, "centre_eV": -5.53, "lower_mark_eV": -6.9, "upper_mark_eV": -3.8}, "Ga 4p": {"electrons_per_atom": 3.0, "centre_eV": -0.88, "lower_mark_eV": -2.6, "upper_mark_eV": -0.3}, "O 2p": {"electrons_per_atom": 5.2, "centre_eV": -3.76, "lower_mark_eV": -3.9, "upper_mark_eV": -3.6}}, "states_at_the_fermi_level_per_eV_per_atom": 0.3, "mean_states_per_eV_per_atom_in_ranges_from_the_fermi_level": {"−1.5 to 0 eV": 0.77, "−0.3 to 0 eV": 0.42, "0 to 0.3 eV": 0.54, "0 to 1.5 eV": 0.8}, "shares_at_the_fermi_level_percent": {"Ba 5d": 56, "Ga 4p": 32, "Ga 4s": 1, "O 2p": 1, "the rest": 10}, "states_at_the_fermi_level_per_eV_per_atom_of_its_element": {"Ba 5d": 0.28, "Ga 4s": 0.01, "Ga 4p": 0.32, "O 2p": 0.025}}, "structure": {"cell": {"a": 9.709, "b": 7.923, "c": 11.235, "beta": 115.22}, "sites": [["Ba", "2a", 0.0558, 0, 0.0202], ["Ba", "2a", 0.0811, 0.9161, 0.413], ["Ba", "2a", 0.3179, 0.1359, 0.8036], ["Ba", "2a", 0.3212, 0.6545, 0.8292], ["Ba", "2a", 0.3425, 0.6459, 0.2988], ["Ba", "2a", 0.3862, 0.1542, 0.332], ["Ga", "2a", 0.0445, 0.3894, 0.3285], ["Ga", "2a", 0.2702, 0.3968, 0.5394], ["Ga", "2a", 0.3213, 0.3756, 0.05], ["O", "2a", 0.2002, 0.9126, 0.2497]], "relaxed_in": "r²SCAN", "starting_structure": "a calculated one from the Alexandria database"}, "ground_state": {"method": "r²SCAN", "program": "our DFT code", "energy_above_hull_meV_per_atom": 62, "magnetic_order": "ferromagnetic"}, "notes_on_the_results": {"notes": ["Within 1.5 eV of the Fermi level the density of states, per eV and atom and averaged over about 0.1 eV, is highest (1.25) at −0.50 eV. It stays above half of that from −1.18 to −0.28 eV. Within 1.5 eV of the Fermi level it is lowest (0.30) at the Fermi level.", "The remaining notes are on the crystal's structure and ground state.", "The crystal's relaxation began in space group Cmc2_1 with 20 atoms in the primitive cell, and didn't keep that symmetry."]}, "run_times": {"this_property": ["Our DFT code, r²SCAN single point with density of states, 2 runs (40 atoms, 60 k-points, 216-point k-mesh for the density of states, spin-polarised): 53 to 57 min each on 16 vCPUs (AMD EPYC).", "Of these, the runs added for the analysis of the shells (methods run: r²SCAN) used 15 vCPU-hours.", "Of these, the runs added for the analysis of the Fermi level (methods run: r²SCAN) used 14 vCPU-hours.", "A calculation may also rest on runs that weren't added for it."]}}